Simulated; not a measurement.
{"formula": "Pd5Sn", "space_group": "C2/m", "property": "plasma frequency and Fermi velocity", "method": {"name": "r²SCAN", "program": "The DFT code and BoltzTraP2 26.3.1", "known_error": "In our tests on 28 metals, its plasma frequencies missed the measured ones by 13% in the median and were mostly too high, most of all in the magnets Fe and FeSn, at 1.7 and 2.6 times the measured."}, "notes": ["BoltzTraP2 interpolated the bands from 4730 irreducible k-points. The sums over the Fermi surface are at 300 K, without spin–orbit coupling. The plasma frequency is Drude's, unscreened. All electrons are taken to have one mean free path λ, which isn't calculated. Correlations that make electrons heavier are left out."], "values": {"plasma_frequency_eV": 4.83, "rms_fermi_velocity_1e5_m_per_s": 5.18, "resistivity_times_mean_free_path_1e-16_ohm_m2": 12.1, "lowest_plasma_frequency_eV": 4.62, "highest_plasma_frequency_eV": 5.15, "resistivity_times_mean_free_path_along_best_axis_1e-16_ohm_m2": 10.7, "resistivity_times_mean_free_path_along_worst_axis_1e-16_ohm_m2": 13.6}, "structure": {"cell": {"a": 8.672, "b": 4.039, "c": 5.582, "beta": 106.62}, "sites": [["Pd", "2a", 0, 0, 0], ["Pd", "4i", 0.3327, 0, 0.1653], ["Pd", "4i", 0.3343, 0, 0.668], ["Sn", "2c", 0, 0, 0.5]], "relaxed_in": "r²SCAN", "starting_structure": "a calculated one from the Alexandria database"}, "ground_state": {"method": "r²SCAN", "program": "dft", "energy_above_hull_meV_per_atom": 0, "magnetic_order": "none"}, "notes_on_the_results": {"notes": ["The plasma frequency is 5.15 eV at 8° from the normal to the ab plane, 4.70 along b and 4.62 at 8° from a, with a root mean square of 4.83. On their own k-mesh, these sums have 0.52 states per eV and atom at the Fermi level.", "The resistivity times λ is 10.7 × 10⁻¹⁶ Ω m² at 7° from the normal to the ab plane, 12.3 along b and 13.6 at 7° from a, with a harmonic mean of 12.1."]}, "run_times": {"this_property": ["r²SCAN single point with band energies, 11 runs (6 atoms, 480 k-points): from 9 s (bands at 1,182 k-points) to 28 s (bands at 578 k-points) on 16 vCPUs, summing to 2.4 min.", "BoltzTraP2, band interpolation and Boltzmann transport, 3 runs (6 atoms, 6 bands): from 14 s (262 irreducible k-points) to 31 s (1,690 irreducible k-points) on 4 vCPUs (AMD EPYC), summing to 59 s.", "BoltzTraP2, band interpolation and Boltzmann transport (6 atoms, 6 bands, 4,730 irreducible k-points): 69 s on 32 vCPUs (AMD EPYC).", "Together these used 79 vCPU-minutes."]}}